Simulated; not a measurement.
{"formula": "ZrFeSb", "space_group": "P6_3mc", "property": "relaxed structure and formation energy", "method": {"name": "r²SCAN", "program": "dft", "known_error": "On magnetic metals in our tests, it missed measured formation enthalpies by 0.08 eV per atom and volumes by 2% on average. Its competing phases and elements may have used any of our builds. Put on one zero, their energies agreed within 0.13 meV per atom in nine of ten, but about one magnetic run in fifty ended in another state."}, "notes": ["A learned potential took the relaxation's first steps, and DFT finished it. No distortion of lower symmetry was looked for, except any that an order of spins or orbitals brings, so the crystal may be unstable against one.", "The values with spin–orbit coupling rest on a further run, with no atom moved and the spins started along c. All the others leave it out.", "The hull is built from a list of measured and predicted phases of these elements, in the same method. Most of those were relaxed by a learned potential and then loosely by DFT, which in a few left the potential's cell as it was.", "In our tests the cohesive energies of 22 transition metals missed by 0.4 eV per atom on average, and a compound carries its elements' errors in proportion.", "The states at the Fermi level are averaged over about 0.1 eV.", "The formation energy is relative to ω-Zr (lower in r²SCAN than its usual form), ferromagnetic bcc Fe and rhombohedral Sb.", "r²SCAN puts the magnetic metals Cr, Fe and Co too low in energy beside many of their compounds, so one that has been made can seem unstable, most of all where that element is among its competing phases. In our tests, the formation energies of CoSb, Co₂P, Zr₂Co, HfCo₂, FeGe, FeSi and Cr₃Si lay about 0.1 to 0.2 eV per atom above measured ones, but those of Pt's alloys with Cr or Fe (CrPt₃, FePt, FePt₃ and Fe₃Pt) lay about as far below.", "A non-collinear magnetic order, of which none was calculated, may be lower.", "r²SCAN can give a metal moments that are too large, or that the real one lacks, and can choose the wrong order."], "caution": "Some of these results are doubtful; see the notes after them.", "values": {"formation_energy_eV_per_atom": -0.403, "energy_above_hull_meV_per_atom": 140, "cohesive_energy_eV_per_atom": 4.7, "band_gap_eV": 0.0, "states_at_fermi_level_per_eV_per_atom": 0.35, "unenhanced_sommerfeld_coefficient_mJ_per_K2_per_mol_of_atoms": 0.82, "density_g_per_cm3": 7.87, "volume_Å3_per_atom": 18.91, "magnetic_order": "antiferromagnetic", "kind_of_order_is_decided_in_this_method": true, "net_moment_μB_per_formula_unit": 0.0, "formation_energy_with_spin_orbit_eV_per_atom": -0.401, "band_gap_with_spin_orbit_eV": 0.0, "states_at_fermi_level_with_spin_orbit_per_eV_per_atom": 0.35, "dimensions_of_bonding": 3, "is_polar": true, "nearest_neighbours_Å": {"Fe–Sb": 2.63, "Zr–Fe": 2.72}, "neighbours": {"Zr": "6 Fe (3 at 2.72 and 3 at 3.49 Å), 6 Sb (3 at 3.05 and 3 at 3.06 Å) and 2 Zr at 3.41 Å", "Fe": "4 Sb (3 at 2.63 and 1 at 2.70 Å) and 6 Zr (3 at 2.72 and 3 at 3.49 Å)", "Sb": "4 Fe (3 at 2.63 and 1 at 2.70 Å) and 6 Zr (3 at 3.05 and 3 at 3.06 Å)"}, "lowest_mixture_of_other_formulas": [{"formula": "ZrSb", "space_group": "Cmcm", "share_of_atoms": 0.667, "formation_energy_eV_per_atom": -0.814, "structure_is_from": "the Materials Project"}, {"formula": "Fe", "share_of_atoms": 0.333}], "energy_above_that_mixture_meV_per_atom": 140}, "structure": {"cell": {"a": 4.383, "c": 6.817}, "sites": [["Zr", "2a", 0, 0, 0], ["Fe", "2b", "1/3", "2/3", 0.147], ["Sb", "2b", "1/3", "2/3", 0.7513]], "relaxed_in": "r²SCAN", "before_relaxation": {"source": "a calculated one from the Open Quantum Materials Database", "space_group": "P6_3mc", "cell": {"a": 4.323, "c": 6.749}, "sites": [["Zr", "2a", 0, 0, 0], ["Fe", "2b", "1/3", "2/3", 0.1512], ["Sb", "2b", "1/3", "2/3", 0.7564]]}}, "notes_on_the_results": {"notes": ["Another structure of this formula, one built by analogy with a form of ZrNiSb, in space group Pnma, lies 25 meV per atom below the crystal. That structure has a formation energy of −0.428 eV per atom and 18.6 Å³ per atom, and is listed with 12 atoms in its primitive cell. On its own mesh of k-points, that structure's gap is zero in r²SCAN (a full calculation may find another magnetic order, and a gap that differs by about 1 eV).", "In its magnetic order, a distortion strains the crystal by up to 0.6% and shifts atoms by up to 0.02 Å, which is averaged out in the structure that is given."]}, "run_times": {"relaxation_and_ground_state": ["The learned potential PET-OMat, first guess at the structure, which DFT may not use (6 atoms): 8 s on 4 vCPUs (AMD EPYC).", "r²SCAN single point, 4 runs (6 atoms, spin-polarised): from 38 s (108 k-points) to 60 s (384 k-points, light settings) on 4 vCPUs (Intel Xeon), summing to 3.3 min.", "r²SCAN relaxation, 4 runs (spin-polarised): from 7 s (6 atoms, 486 k-points, 6 steps) to 30 s (24 atoms, 96 k-points, 5 steps) on 16 vCPUs, summing to 79 s.", "r²SCAN single point, 8 runs: from 12 s (6 atoms, 384 k-points, light settings) to 58 s (6 atoms, 968 k-points, spin-polarised) on 4 vCPUs (Intel Xeon), summing to 4.4 min.", "r²SCAN single point, 11 runs (spin-polarised): from 5 s (12 atoms, 192 k-points, light settings) to 1.7 min (24 atoms, 288 k-points) on 16 vCPUs, summing to 5.1 min.", "r²SCAN single point with band energies (12 atoms, 576 k-points, bands at 198 k-points, spin-polarised): 67 s on 16 vCPUs (AMD EPYC).", "r²SCAN single point with density of states (12 atoms, 108 k-points, 864-point k-mesh for the density of states, spin-polarised): 44 s on 16 vCPUs (Intel Xeon).", "r²SCAN+SOC single point with density of states (12 atoms, 108 k-points, 864-point k-mesh for the density of states): 2.0 min on 16 vCPUs (Intel Xeon).", "Together these used 3.3 vCPU-hours."]}}